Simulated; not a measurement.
{"formula": "Rb2Cr2US6", "space_group": "C2/m", "property": "band gap", "method": {"name": "HSE06, without phonons or spin–orbit coupling", "program": "dft", "known_error": "We have no test on such magnets, and in our tests on four magnetic dioxides of actinides HSE06 missed the measured gap by 0.3 eV on average."}, "notes": ["The least direct gap is taken within one spin.", "HSE06's band edges were sought on its k-mesh, at points where the ground state's bands lie at or near their edges, and where its own levels pointed to a narrower gap. So a place that symmetry doesn't fix is usually taken from those bands, and is only rough.", "HSE06 can open a false gap in a magnetic chalcogenide, pnictide or intermetallic compound of V, Cr, Fe, Co or Ni that is really a metal, or make a real gap far too wide: in one of our tests three times the measured one.", "HSE06 with spin–orbit coupling isn't set up here for magnets.", "Spin–orbit coupling, which is left out, splits a partly filled f shell, and may change this gap markedly.", "Coordinates of k are in the reciprocal axes of the conventional cell.", "The remaining notes are on the crystal's structure and ground state.", "A partly filled 5f shell has several states in r²SCAN, and a calculation can end in one that is up to 0.1 eV per atom above the lowest, with another gap and another ranking of the magnetic orders.", "The ground state's moments on uranium are the spins alone, without the orbital moments that spin–orbit coupling brings. The real moments on uranium, and their order, may be quite different, or they may vanish.", "r²SCAN puts the filled 5f levels of uranium too high and the empty ones too low, so the real gap may be much wider than r²SCAN's.", "The ground state's two gaps alone don't show whether spin–orbit coupling has inverted the bands.", "r²SCAN+rVV10 can choose the wrong magnetic order, or give one to a crystal that really has none."], "caution": "The crystal's structure or ground state is in some doubt; see the notes after the results.", "structure": {"cell": {"a": 6.288, "b": 11.134, "c": 8.019, "beta": 104.55}, "sites": [["Rb", "4g", 0, 0.1612, 0], ["Cr", "4h", 0, 0.3335, 0.5], ["U", "2c", 0, 0, 0.5], ["S", "4i", 0.3066, 0, 0.3204], ["S", "8j", 0.2353, 0.1808, 0.6767]], "relaxed_in": "r²SCAN+rVV10", "starting_structure": "a calculated one from the Alexandria database"}, "values": {"band_gap_eV": 1.87, "gap_type": "indirect, but nearly direct", "valence_top_at": "near k = (0.53, 0, −0.09)", "conduction_bottom_at": "near k = (0.65, 0, −0.2)", "least_direct_gap_eV": 1.89, "least_direct_gap_at": "near k = (0.61, 0, −0.19)", "band_gap_with_spin_orbit_eV": null}, "ground_state": {"method": "r²SCAN+rVV10", "program": "dft", "energy_above_hull_meV_per_atom": 25, "band_gap_eV": 0.31, "band_gap_with_spin_orbit_eV": 0.21, "magnetic_order": "ferromagnetic", "kind_of_order_is_decided_in_this_method": false}, "notes_on_the_results": {"notes": ["At their nearest, the two edges' k-points lie 0.13 Å⁻¹ apart.", "Both edges belong to the majority spin.", "The remaining notes are on the crystal's structure and ground state.", "The magnetic order is undecided, since the lowest states are too close to rank with confidence."]}, "run_times": {"this_property": ["HSE06 single point with band energies, 2 runs (11 atoms, 30 k-points, bands at 8 k-points, spin-polarised): 4.2 to 4.4 min each on 16 vCPUs (AMD EPYC).", "PBEsol+U single point, 2 runs (11 atoms, 12 k-points, spin-polarised): 21 s each on 4 vCPUs (Intel Xeon).", "PBEsol+U search for the lowest filling of the orbitals (11 atoms, 12 k-points, spin-polarised, light settings): 82 s on 4 vCPUs (Intel Xeon).", "Together these used 2.4 vCPU-hours."]}}